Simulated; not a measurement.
{"formula": "La3S4", "space_group": "I-43d", "property": "relaxed structure and ground state", "method": {"name": "revPBE+D3", "program": "dft", "in_general": "The crystal is relaxed with density functional theory in a plane-wave PAW code, using revPBE+D3, with spin. That is revPBE, a GGA functional, with the D3(BJ) correction for dispersion forces. DFT starts from a learned potential's guess (PET-MAD or PET-OMat) where that lies near the starting structure, and from the starting structure too where the guess goes far. A few collinear magnetic orders are tried wherever a moment survives, and the relaxation keeps the starting symmetry unless such an order lowers it. All this is at 0 K, for perfectly ordered crystals, without zero-point energy, spin–orbit coupling or a Hubbard U."}, "structure": {"cell": {"a": 8.602}, "sites": [["La", "12a", 0.375, 0, 0.25], ["S", "16c", 0.0761, 0.0761, 0.0761]], "relaxed_in": "revPBE+D3", "starting_structure": "a measured one from the Crystallography Open Database", "before_relaxation": {"space_group": "I-43d", "cell": {"a": 8.73}, "sites": [["La", "12a", 0.375, 0, 0.25], ["S", "16c", 0.075, 0.075, 0.075]]}}, "values": {"volume_Å3_per_atom": 22.73, "density_g_per_cm3": 5.69, "formation_energy_eV_per_atom": -2.332, "band_gap_eV": 0.0, "magnetic_order": "none"}, "measured": ["Measured at an unlisted temperature: a = 8.730 Å (Bulletin de la Societe Chimique de France, page 30, 1969; COD 1539565). The relaxed volume is 4.3% smaller. In the measured cell, the relaxed fractional coordinates put every atom within 0.02 Å of its measured place."], "notes_on_the_results": {"notes": ["Relaxed La₃S₄: space group I-43d, 14 atoms in the primitive cell, 22.73 Å³ per atom, 5.69 g/cm³", "Neighbours: La has 8 S (4 at 2.91 and 4 at 3.05 Å). S has 6 La (3 at 2.91 and 3 at 3.05 Å).", "Formation energy: −2.332 eV per atom, from double hcp La (space group P6_3/mmc) and orthorhombic S₈ (space group Fddd).", "Magnetism: no moments. No lower state came from starting with parallel or opposed spins.", "Band gap (revPBE+D3): none, so it is a metal. The density of states at the Fermi level, averaged over about 0.1 eV, is 0.90 per eV per atom."]}, "run_times": {"this_calculation": ["revPBE+D3 single point, 10 runs (14 atoms): from 8 s (5×5×5 k-mesh, light settings) to 31 s (5×5×5 k-mesh, spin-polarised, light settings) on 4 vCPUs (Intel Xeon), summing to 2.8 min.", "revPBE+D3 single point, 2 runs (28 atoms, spin-polarised, light settings): 17 s (54 k-points) and 25 s (64 k-points) on 16 vCPUs (AMD EPYC).", "revPBE+D3 relaxation (14 atoms, 5×5×5 k-mesh, 5 steps): 19 s on 4 vCPUs (Intel Xeon).", "revPBE+D3 single point with band energies (14 atoms, 6×6×6 k-mesh, bands at 47 k-points): 26 s on 4 vCPUs (AMD EPYC).", "s-dftd3, D3 dispersion energies at several volumes (14 atoms): 1 s on 4 vCPUs (AMD EPYC).", "Together these used 26 vCPU-minutes."]}}